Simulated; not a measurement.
{"formula": "Rb3Y2AcSe6", "space_group": "C2/m", "property": "orbital make-up of the electronic states", "method": {"name": "r²SCAN+rVV10, with Löwdin's projections of the states", "program": "our DFT code", "known_error": "In our tests on 61 crystals, our DFT code and VASP agreed within 0.05 eV on a centre and 1 point on a share nine times in ten, but another choice of orbitals often changes a share by 10 to 60% of itself, and typically moves a centre by 0.1 eV, or by 0.3 for an early metal's d and 0.7 for a metal's p."}, "notes": ["Our DFT code projects the states on free atoms' orbitals, made orthogonal by Löwdin's method, and our own script averages over energy, so counts and shares are approximate.", "A shell's centre is the mean energy of the middle 80% of its filled states, over all its element's atoms, and its marks are the means around their 10% and 90% points. Its count includes its share of the bonds, so a formally empty shell has one too.", "Energies are from the valence-band top, and states are counted down to −12 eV, or −17 for Rb 4p, Y 4d, Ac 6d and Se 4p. A shell may have gaps between its marks, so its centre is a mean and needn't be a level. Weight in a distant band can pull a mark far out, and the centre too.", "The shares of the highest filled and the lowest empty state are means over any states that are degenerate with them. Those within 0.3 eV can differ, since a flatter band nearby can outweigh that state.", "The rest of the states lies in shells that aren't named, such as most elements' outer s, or in no orbital, as between the atoms. Most metals' empty p shells aren't projected on, so their neighbours' counts and shares take in part of that weight.", "The d shells of Y and Ac are wide enough to take in part of the neighbours' states, so their weight in the filled states can be too high.", "The f shell of Ac is empty in the free atom, so its count is mixed in from other states, and its weight in the filled states depends much on the projection.", "These states are calculated without spin–orbit coupling, which would split Rb 4p and Se 4p.", "The remaining notes are on the crystal's structure and ground state.", "The gap in r²SCAN+rVV10 is typically 20 to 30% too narrow, by our tests.", "With spin–orbit coupling a gap in r²SCAN+rVV10 is usually too narrow, so it needn't be nearer the real one than the gap without."], "structure": {"cell": {"a": 7.499, "b": 12.99, "c": 8.294, "beta": 107.61}, "sites": [["Rb", "2a", 0, 0, 0], ["Rb", "4g", 0, 0.3372, 0], ["Y", "4h", 0, 0.167, 0.5], ["Ac", "2d", 0, 0.5, 0.5], ["Se", "4i", 0.2147, 0, 0.7007], ["Se", "8j", 0.2437, 0.3237, 0.7019]], "relaxed_in": "r²SCAN+rVV10", "starting_structure": "a calculated one from the Alexandria database"}, "values": {"filled_shells": {"Rb 4p": {"electrons_per_atom": 6.0, "centre_eV": -10.28, "lower_mark_eV": -10.7, "upper_mark_eV": -10.1}, "Y 4d": {"electrons_per_atom": 1.7, "centre_eV": null, "lower_mark_eV": null, "upper_mark_eV": -0.9}, "Ac 6d": {"electrons_per_atom": 1.8, "centre_eV": null, "lower_mark_eV": null, "upper_mark_eV": -0.9}, "Ac 5f": {"electrons_per_atom": 0.5, "centre_eV": -2.27, "lower_mark_eV": -11.1, "upper_mark_eV": -0.3}, "Se 4p": {"electrons_per_atom": 4.9, "centre_eV": -1.26, "lower_mark_eV": -2.3, "upper_mark_eV": -0.4}}, "shares_within_0.3_eV_of_the_valence_band_top_percent": {"Se 4p": 92, "Ac 5f": 3, "Y 4d": 1, "Ac 6d": 1, "the rest": 3}, "shares_within_0.3_eV_of_the_conduction_band_bottom_percent": {"Y 4d": 48, "Ac 6d": 26, "Se 4p": 7, "Ac 5f": 1, "the rest": 18}, "shares_of_the_highest_filled_state_percent": {"Se 4p": 94, "Ac 5f": 4, "the rest": 2}, "shares_of_the_lowest_empty_state_percent": {"Y 4d": 48, "Ac 6d": 27, "Se 4p": 6, "the rest": 20}}, "ground_state": {"method": "r²SCAN+rVV10", "program": "our DFT code", "energy_above_hull_meV_per_atom": 14, "magnetic_order": "none"}, "notes_on_the_results": {"notes": ["Part of Y 4d lies far down, among the s bands, which pull its lower mark down to −10.2 eV, and can pull its centre too, which comes out at −2.29 eV, so neither is given as a value.", "Part of Ac 6d lies far down, among the s bands, which pull its lower mark down to −11.5 eV, and can pull its centre too, which comes out at −2.98 eV, so neither is given as a value.", "The highest energy at which Rb 4p holds most of the states is −9.89 eV, and the next band begins 7.00 eV above that."]}, "run_times": {"this_property": ["Our DFT code, r²SCAN+rVV10 single point with density of states (12 atoms, 4×4×4 k-mesh, 567-point k-mesh for the density of states): 70 s on 16 vCPUs (Intel Xeon)."]}}